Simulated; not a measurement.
{"formula": "NaTl2SnBr5", "space_group": "Cmc2_1", "property": "Bader charges", "method": {"name": "r²SCAN+rVV10, with Bader's analysis of the density", "program": "our DFT code", "known_error": "In our tests on over 100 crystals, our DFT code's and VASP's mean charges of an element differed by 0.01 e in the median, and by about 0.3 e at most, in perchlorates, where our DFT code's match a calculation with all the electrons."}, "notes": ["Sites are numbered by element in the order of the structure's list, and are given only where an element's atoms differ by 0.05 e or more.", "A Bader charge is not an oxidation state: in a salt it's usually smaller, and in an alloy it also counts how the atoms share the space.", "Our own script averages the atoms' charges, and gives any maximum of the density on a bond between two like atoms of a non-metal or metalloid to those atoms.", "The values leave out spin–orbit coupling.", "The remaining notes are on the crystal's structure and ground state.", "Without spin–orbit coupling, the gap in r²SCAN+rVV10 of a halide of Tl or Pb is typically about 10% too narrow."], "structure": {"cell": {"a": 4.465, "b": 18.742, "c": 14.048}, "sites": [["Na", "4a", 0, 0.2188, 0], ["Tl", "4a", 0, 0.1114, 0.3397], ["Tl", "4a", 0, 0.1489, 0.72], ["Sn", "4a", 0, 0.467, 0.5696], ["Br", "4a", 0, 0.0671, 0.9484], ["Br", "4a", 0, 0.278, 0.3583], ["Br", "4a", 0, 0.3232, 0.6408], ["Br", "4a", 0, 0.3722, 0.017], ["Br", "4a", 0, 0.4862, 0.2607]], "relaxed_in": "r²SCAN+rVV10", "starting_structure": "a calculated one from the Alexandria database"}, "values": {"mean_charges_e": {"Na": 0.88, "Tl": 0.69, "Sn": 1.16, "Br": -0.68}, "charges_of_unlike_sites_e": {"Br1": -0.62, "Br2": -0.73, "Br3": -0.72, "Br4": -0.72, "Br5": -0.64}, "mean_basin_volumes_Å3": {"Na": 9.9, "Tl": 32.5, "Sn": 26.3, "Br": 38.5}}, "ground_state": {"method": "r²SCAN+rVV10", "program": "our DFT code", "energy_above_hull_meV_per_atom": 70, "magnetic_order": "none"}, "run_times": {"this_property": ["Our DFT code, r²SCAN+rVV10 single point with Bader charges (18 atoms, 80 k-points): 27 s on 16 vCPUs (Intel Xeon)."]}}